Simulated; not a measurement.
{"material": "amorphous Si₇₃Al₂₇ oxynitride with 73% N", "nominal_atomic_percent": {"Al": 11.41, "N": 42.15, "O": 15.59, "Si": 30.85}, "how_its_cells_were_made": "The learned potential PET-MAD-S 1.6 cooled 6 melts of about 98 atoms (starting temperature 3900 to 4200 K) at 85 to 93 K/ps, with its pressure corrected to DFT's, to 45% of their starting temperature, and then to 300 K in a few ps. VASP, in r²SCAN+rVV10 without spin, then relaxed each glass's atoms and volume at 0 K. Springs kept the hot anions from pairing. So fast a quench leaves more disorder than a real glass has, and the composition may really crystallise or unmix.", "cell": "Number 1 of 6. One cell's values scatter about the glass's.", "atoms_in_the_cell": {"Al": 11, "N": 41, "O": 15, "Si": 30}, "structure": {"method": "A learned potential's quench, last relaxed in r²SCAN+rVV10 by our DFT code.", "cubic_cell_side_angstrom": 10.222, "positions_angstrom": {"Al": [[4.15, 5.11, 8.63], [0.33, 1.34, 10.15], [4.06, 6.41, 5.8], [8.45, 5.06, 4.3], [2.8, 2.73, 8.83], [5.18, 0.08, 1.4], [5.75, 8.83, 5.85], [1.43, 5.26, 6.94], [5.1, 3.51, 0.98], [7.89, 0.87, 4.81], [2.78, 5.9, 0.96]], "N": [[1.46, 2.71, 10.02], [9.28, 4.03, 2.85], [0.48, 7.96, 4.5], [6.75, 5.24, 3.48], [2.93, 4.1, 7.39], [6.94, 3.32, 1.44], [5.43, 2.89, 6.89], [1.83, 7.6, 0.46], [7.9, 9.91, 7.93], [4.99, 5.97, 7.29], [2.89, 8.08, 3.19], [4.42, 10.09, 3.35], [0.15, 4.14, 7.74], [4.6, 3.34, 9.42], [3.89, 9.34, 0.46], [8.63, 9.47, 5.17], [5.37, 0.57, 8.62], [5.03, 7.57, 4.81], [1.89, 3.14, 3.59], [3.91, 4.61, 1.86], [7.35, 6.27, 0.88], [6.98, 7.75, 6.68], [10.16, 4.62, 5.18], [6.97, 10.19, 0.64], [7.37, 2.51, 8.4], [3.54, 2.01, 5.32], [8.46, 2.22, 6.16], [1.67, 5.27, 9.79], [2.74, 1.09, 7.98], [6.01, 8.19, 9.4], [7.12, 4.74, 5.93], [2.19, 6.67, 5.69], [5.74, 7.66, 2.16], [4.34, 6.48, 10.08], [5.84, 2.64, 4.18], [7.49, 1.0, 3.05], [4.15, 4.67, 4.84], [9.22, 4.28, 0.03], [10.09, 1.24, 8.29], [1.73, 5.56, 3.09], [9.24, 1.63, 1.11]], "O": [[9.56, 6.87, 9.61], [4.29, 9.93, 6.14], [9.15, 9.31, 2.41], [6.29, 0.33, 5.36], [5.01, 1.83, 1.74], [7.47, 5.65, 8.49], [1.2, 9.96, 9.66], [1.36, 6.91, 7.87], [0.83, 2.13, 5.84], [9.58, 7.66, 6.87], [1.8, 0.34, 4.29], [1.84, 10.18, 1.84], [3.62, 8.67, 8.11], [8.39, 7.08, 3.52], [1.27, 9.37, 6.87]], "Si": [[3.95, 3.44, 6.18], [8.36, 8.7, 6.7], [9.24, 8.54, 3.87], [6.7, 9.75, 9.22], [4.61, 8.2, 3.37], [3.09, 4.39, 3.29], [2.65, 9.78, 3.19], [7.12, 3.23, 6.8], [6.65, 6.16, 7.15], [0.96, 6.79, 9.49], [4.29, 8.16, 9.48], [1.78, 7.03, 4.0], [8.28, 0.35, 1.71], [8.67, 3.31, 1.36], [5.93, 7.09, 0.48], [8.41, 5.73, 9.85], [7.07, 6.58, 2.58], [6.45, 2.24, 2.63], [0.53, 4.01, 9.47], [0.56, 4.26, 3.57], [5.66, 2.28, 8.52], [2.2, 9.22, 0.57], [8.51, 1.31, 7.82], [3.99, 0.02, 7.72], [10.0, 3.29, 6.32], [1.23, 0.31, 7.99], [5.88, 4.34, 4.52], [4.88, 1.05, 4.8], [0.91, 7.86, 6.33], [1.98, 1.88, 4.73]]}}, "density": {"method": "The volume that VASP's r²SCAN+rVV10 gave after the learned potential's quench.", "known_error": "It was 4% from the measured density (root mean square) in 45 oxide glasses and dense films.", "g_per_cm3": 3.04}, "thermal_conductivity": {"method": "Calculated by the harmonic theory of Allen and Feldman, in r²SCAN+rVV10 without spin, by our plane-wave PAW DFT code. That relaxed the cell's atoms again at its volume, to 0.003 eV/Å, and found its force constants by perturbation theory, at 500 eV and Γ. They were interpolated to 4×4×4 wavevectors, with the long-ranged forces of the Born charges. A mode's diffusivity sums its couplings to the others by the heat flux, and we gave that sum's delta function a Gaussian's standard deviation of 1.8 meV, which is four spacings of the lower half of the modes. The modes have Bose–Einstein statistics, and the structure is frozen at every temperature. Anharmonicity, the long free paths of sound waves, any electrons' heat and a film's interfaces are left out.", "known_error": "It usually reads low, and it failed its check on films. For about 55 bulk oxide glasses at room temperature, it gave a median 0.8 of the measured value, and 0.65 to 1.1 for eight in ten. About a quarter of those were measured as diffusivities, which we multiplied by our own heat capacities. For 19 oxide and nitride films the median was 0.8 too, but that range was 0.5 to 1.6, and it predicted the changes between one laboratory's films no better than assuming none. In–Zn and In–Ga–Zn oxides read 0.45 to 0.75, and no oxide of Hf or Zr could be checked. Other temperatures are nearly unchecked, and the cold values can be much lower still, as Si₃N₄'s was at 100 K.", "cautions": ["Some of these results are doubtful; see the notes after them."], "at_300_k_w_per_m_k": 1.37, "along_x_y_and_z_at_300_k_w_per_m_k": [1.37, 1.37, 1.37], "by_temperature_w_per_m_k": {"100 K": 0.506, "150 K": 0.818, "200 K": 1.06, "250 K": 1.24, "300 K": 1.37, "400 K": 1.55, "500 K": 1.66, "600 K": 1.73}, "notes_on_the_results": {"cautions": ["In this cell, halving or doubling the Gaussian changes the value at 100 K by 14%."]}}, "dielectric_response": {"method": "Perturbation theory in r²SCAN+rVV10 by our DFT code, on a shifted 2×2×2 mesh, with the ions' part from the harmonic modes at Γ. One soft mode can dominate that part in a cell.", "known_error": "These weren't themselves checked against measurements. In 356 oxide cells both constants were a median 2% above those of a method in VASP, whose static constant erred by about 25% against measured oxides. That one was 1.6 to 1.8 times too high for five of nine films with much La or Zr, and only 0.4 to 0.6 of the four highest measured constants, those of Nb₂O₅, SrTa₂O₆, LaLuO₃ and a bismuth borate.", "electronic_dielectric_constant": 3.77, "static_dielectric_constant": 8.89, "mean_born_charges_e": {"Al": 2.78, "N": -2.38, "O": -2.03, "Si": 3.25}}, "run_times": ["r²SCAN+rVV10 relaxation, perturbation theory with a field and Allen–Feldman sums in our DFT code (97 atoms): 316 s on 16 vCPUs (AMD EPYC)."]}